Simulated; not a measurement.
{"formula": "Ca3NiIn3Ge2", "space_group": "P-62m", "property": "Bader charges", "method": {"name": "r²SCAN, with Bader's analysis of the density", "program": "our DFT code", "known_error": "In our tests on over 100 crystals, our DFT code's and VASP's mean charges of an element differed by 0.01 e in the median, and by about 0.3 e at most, in perchlorates, where our DFT code's match a calculation with all the electrons."}, "notes": ["A Bader charge is not an oxidation state: in a salt it's usually smaller, and in an alloy it also counts how the atoms share the space.", "Our own script averages the atoms' charges, and gives any maximum of the density on a bond between two like atoms of a non-metal or metalloid to those atoms.", "Electrons between the atoms, as in an electride, count as an atom's unless the density has a maximum there."], "values": {"mean_charges_e": {"Ca": 1.35, "Ni": -0.83, "In": -0.14, "Ge": -1.41}, "mean_basin_volumes_Å3": {"Ca": 14.1, "Ni": 20.3, "In": 25.5, "Ge": 31.0}}, "structure": {"cell": {"a": 7.332, "c": 4.322}, "sites": [["Ca", "3f", 0.4133, 0, 0], ["Ni", "1a", 0, 0, 0], ["In", "3g", 0.7601, 0, 0.5], ["Ge", "2d", "1/3", "2/3", 0.5]], "relaxed_in": "r²SCAN", "starting_structure": "a calculated one from the Alexandria database"}, "ground_state": {"method": "r²SCAN", "program": "our DFT code", "energy_above_hull_meV_per_atom": 48, "magnetic_order": "none"}, "run_times": {"this_property": ["Our DFT code, r²SCAN single point with Bader charges (9 atoms, 588 k-points): 35 s on 4 vCPUs (AMD EPYC)."]}}